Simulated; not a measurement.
{"formula": "Fe2Ni7", "space_group": "P-62m", "property": "relaxed structure and formation energy", "method": {"name": "r²SCAN", "program": "dft", "known_error": "On magnetic metals in our tests, it missed measured formation enthalpies by 0.08 eV per atom and volumes by 2% on average. Its competing phases and elements may have used any of our builds. Put on one zero, their energies agreed within 0.13 meV per atom in nine of ten, but about one magnetic run in fifty ended in another state."}, "notes": ["A learned potential took the relaxation's first steps, and DFT finished it. No distortion of lower symmetry was looked for, except any that an order of spins or orbitals brings, so the crystal may be unstable against one.", "The hull is built from a list of measured and predicted phases of these elements, in the same method. Most of those were relaxed by a learned potential and then loosely by DFT, which in a few left the potential's cell as it was.", "In our tests the cohesive energies of 22 transition metals missed by 0.4 eV per atom on average, and a compound carries its elements' errors in proportion.", "The states at the Fermi level are averaged over about 0.1 eV.", "A label such as Ni1 counts that element's sites, in the structure's order.", "The formation energy is relative to ferromagnetic bcc Fe and ferromagnetic fcc Ni.", "r²SCAN puts the magnetic metals Cr, Fe and Co too low in energy beside many of their compounds, so one that has been made can seem unstable, most of all where that element is among its competing phases. In our tests, the formation energies of CoSb, Co₂P, Zr₂Co, HfCo₂, FeGe, FeSi and Cr₃Si lay about 0.1 to 0.2 eV per atom above measured ones, but those of Pt's alloys with Cr or Fe (CrPt₃, FePt, FePt₃ and Fe₃Pt) lay about as far below.", "r²SCAN can give a metal moments that are too large, or that the real one lacks, and can choose the wrong order."], "caution": "Some of these results are doubtful; see the notes after them.", "structure": {"cell": {"a": 6.796, "c": 2.443}, "sites": [["Fe", "2c", "1/3", "2/3", 0], ["Ni", "1b", 0, 0, 0.5], ["Ni", "3f", 0.3059, 0, 0], ["Ni", "3g", 0.6418, 0, 0.5]], "relaxed_in": "r²SCAN", "before_relaxation": {"source": "a calculated one from the Alexandria database", "space_group": "P-62m", "cell": {"a": 6.854, "c": 2.464}, "sites": [["Fe", "2c", "1/3", "2/3", 0], ["Ni", "1b", 0, 0, 0.5], ["Ni", "3f", 0.3066, 0, 0], ["Ni", "3g", 0.6399, 0, 0.5]]}}, "values": {"formation_energy_eV_per_atom": -0.006, "energy_above_hull_meV_per_atom": 110, "cohesive_energy_eV_per_atom": 4.66, "band_gap_eV": 0.0, "states_at_fermi_level_per_eV_per_atom": 0.8, "unenhanced_sommerfeld_coefficient_mJ_per_K2_per_mol_of_atoms": 1.87, "density_g_per_cm3": 8.88, "volume_Å3_per_atom": 10.86, "magnetic_order": "ferromagnetic", "kind_of_order_is_decided_in_this_method": true, "net_moment_μB_per_formula_unit": 10.53, "dimensions_of_bonding": 3, "is_polar": false, "nearest_neighbours_Å": {"Fe–Ni": 2.36, "Ni–Ni": 2.41}, "neighbours": {"Fe": "9 Ni (3 at 2.36 and 6 at 2.50 Å) and 2 Fe at 2.44 Å", "Ni1": "11 Ni (6 at 2.41, 3 at 2.43 and 2 at 2.44 Å)", "Ni2": "2 Fe at 2.36 Å and 10 Ni at 2.41 to 2.59 Å [anticuboctahedron]", "Ni3": "9 Ni at 2.43 to 2.59 Å and 4 Fe at 2.50 Å"}, "lowest_mixture_of_other_formulas": [{"formula": "FeNi3", "space_group": "Pm-3m", "share_of_atoms": 0.8, "formation_energy_eV_per_atom": -0.13, "structure_is_from": "the Materials Project"}, {"formula": "FeNi8", "space_group": "I4/mmm", "share_of_atoms": 0.2, "formation_energy_eV_per_atom": -0.06, "structure_is_from": "Alexandria"}], "energy_above_that_mixture_meV_per_atom": 110}, "notes_on_the_results": {"notes": ["Another structure of this formula, one from Alexandria in space group P-31m, lies 31 meV per atom below the crystal. That structure has a formation energy of −0.037 eV per atom and 10.8 Å³ per atom, and is listed with 9 atoms in its primitive cell. On its own mesh of k-points, that structure's gap is zero in r²SCAN."]}, "run_times": {"relaxation_and_ground_state": ["The learned potential PET-OMat, first guess at the structure, which DFT may not use (9 atoms): 9 s on 4 vCPUs (AMD EPYC).", "r²SCAN single point, 9 runs: from 13 s (9 atoms, 576 k-points, light settings) to 1.8 min (18 atoms, 288 k-points, spin-polarised, light settings) on 4 vCPUs, summing to 5.7 min.", "r²SCAN single point, 7 runs (spin-polarised): from 30 s (18 atoms, 288 k-points, light settings) to 1.7 min (18 atoms, 420 k-points) on 16 vCPUs (AMD EPYC), summing to 6.2 min.", "r²SCAN relaxation, 5 runs (spin-polarised): from 16 s (9 atoms, 540 k-points, 6 steps) to 1.8 min (18 atoms, 420 k-points, 5 steps) on 16 vCPUs, summing to 5.1 min.", "r²SCAN single point with band energies (9 atoms, 1,280 k-points, bands at 214 k-points, spin-polarised): 34 s on 16 vCPUs (AMD EPYC).", "Together these used 3.5 vCPU-hours."]}}